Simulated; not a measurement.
{"formula": "NiCr3(SO4)6", "space_group": "R3", "property": "lattice thermal conductivity", "of": {"temperature_K": 300}, "method": {"name": "the phonons' Boltzmann equation with three-phonon, four-phonon and isotope scattering but none by electrons or spins, and wave-like tunnelling between branches, on forces from r²SCAN+U", "program": "The DFT code, and phono3py 4.13, with our own scripts for the force constants, the four-phonon rates and the isotopes' scattering", "known_error": "In our test of r²SCAN near 300 K on 44 crystals that are bonded in three dimensions, it lay typically 13% above single crystals' measured values and 50% above polycrystals', and one in ten was off by a factor of 2. None of those was a metal or a magnet, or held hydrogen. Our first tests had four-phonon rates from the quartic constants alone. With this record's method, on r²SCAN's or r²SCAN+rVV10's forces from the DFT code, 68 crystals' conductivities near 300 K lay a median of 12% above their measured values, and missed them by a factor of 1.3 on average. Most of those have no molecular ion. With these four-phonon rates, θ-TaN's comes out at half its measured value."}, "notes": ["The crystal is taken as perfectly ordered, and any mixing of its elements on one kind of site, as in a solid solution, would usually lower the conductivity, and greatly if their masses differ widely.", "The conductivity is a mean over directions, for the perfect lattice as it is at 0 K, whether or not that survives to this temperature.", "The force constants were fitted to the forces in 92 randomly displaced supercells, without the long-range forces of Born charges, which need a gap.", "The forces are those of the ferrimagnetic state that was calculated, at 0 K. Heat that the spins carry is left out, and so is their scattering of phonons. That scattering would lower the lattice's part, above all where the spins are disordered.", "The strongest bonds set the cubic forces' share, which says little of a loosely held atom.", "The carriers' medians are weighted by the heat that each mode carries, and that of the free path needn't be the product of the other two. These medians follow whichever modes still carry the heat, so more scattering can raise them.", "Branches are counted from the lowest at each wavevector.", "The phonons' mesh has 225 wavevectors, and a listed mode's share of the heat is that of all its equivalent wavevectors together. The modes nearest Γ also stand for the longer waves that the mesh misses, so their shares, and those of the lowest frequencies, depend on the mesh. The four-phonon rates are sampled at random, so the lifetime and share of a mode that is scattered mostly that way can be far off.", "Tunnelling between branches is in the conductivity, and is left out of the shares of the heat and of the medians.", "An element's sites are numbered in the order in which the structure lists them.", "The heat capacity and the diffusivity too are the vibrations' alone.", "The supercells' electrons are smeared by 0.2 eV, which weakens any anomaly that comes from the Fermi surface.", "Wavevectors q are in the reciprocal axes of the conventional cell.", "The remaining notes are on the crystal's structure and ground state.", "In our tests on oxides, the gap in r²SCAN with a U missed measured ones by 0.5 eV on average, and was about as often too wide as too narrow.", "r²SCAN+U can choose the wrong magnetic order, or give one to a crystal that really has none."], "caution": "Some of these results are doubtful; see the notes after them.", "structure": {"cell": {"a": 8.136, "c": 22.059}, "sites": [["Ni", "3a", 0, 0, -0.0006], ["Cr", "3a", 0, 0, 0.2064], ["Cr", "3a", 0, 0, 0.4937], ["Cr", "3a", 0, 0, 0.6995], ["S", "9b", 0.001, 0.7097, 0.0992], ["S", "9b", 0.0504, 0.3777, 0.2673], ["O", "9b", -0.0154, 0.1897, 0.5424], ["O", "9b", 0.0471, 0.8316, 0.442], ["O", "9b", 0.0864, 0.8612, 0.7489], ["O", "9b", 0.0867, 0.853, 0.0521], ["O", "9b", 0.1418, 0.6875, 0.8238], ["O", "9b", 0.1624, 0.4659, 0.9296], ["O", "9b", 0.1872, 0.4281, 0.6138], ["O", "9b", 0.1996, 0.4448, 0.3157]], "relaxed_in": "r²SCAN+U (U = 2.4 eV on Ni and 1 eV on Cr)", "starting_structure": "a calculated one from the Materials Project"}, "values": {"conductivity_W_per_m_K": 1.6, "conductivity_by_axis_W_per_m_K": {"a": 1.6, "b": 1.6, "c": 1.6}, "isotopically_pure_conductivity_W_per_m_K": 1.6, "conductivity_in_100_nm_grains_W_per_m_K": 1.4, "conductivity_by_axis_within_one_100_nm_grain_W_per_m_K": {"a": 1.3, "b": 1.3, "c": 1.4}, "frequency_below_which_heat_is_carried_in_100_nm_grains_cm-1": {"50%": 59, "90%": 192}, "percent_of_heat_by_the_lowest_three_branches_in_100_nm_grains": 57, "lattice_thermal_diffusivity_mm2_per_s": 0.73, "isochoric_heat_capacity_MJ_per_m3_K": 2.12, "heat_carriers": {"median_free_path_nm": 13, "median_speed_km_per_s": 2.9, "median_lifetime_ps": 4.9, "percent_of_heat_capacity_that_carries_half_the_heat": 0.4}, "frequency_below_which_heat_is_carried_cm-1": {"50%": 54, "90%": 176}, "percent_of_heat_by_frequency_cm-1": {"0 to 50": 45, "50 to 75": 20, "75 to 100": 10, "100 to 125": 7, "125 to 150": 4, "150 to 175": 4, "175 to 200": 3, "200 to 225": 2, "225 to 250": 2, "over 250": 4}, "percent_of_heat_by_branch": {"1": 17, "2": 27, "3": 20, "4": 4, "5": 3, "6": 3, "7 to 102": 25}, "modes_that_carry_the_most_heat": [{"branch": 2, "at": "q = (1/5, 0, 0)", "equivalent_wavevectors": 6, "frequency_cm-1": 36, "speed_km_per_s": 3.8, "lifetime_ps": 15, "percent_of_heat": 11.8}, {"branch": 3, "at": "q = (1/5, 0, 0)", "equivalent_wavevectors": 6, "frequency_cm-1": 54, "speed_km_per_s": 5.1, "lifetime_ps": 6.0, "percent_of_heat": 8.3}, {"branch": 3, "at": "q = (0, 0, 1/3)", "equivalent_wavevectors": 2, "frequency_cm-1": 29, "speed_km_per_s": 5.5, "lifetime_ps": 25, "percent_of_heat": 6.2}, {"branch": 2, "at": "q = (0, 1/5, 1/3)", "equivalent_wavevectors": 6, "frequency_cm-1": 36, "speed_km_per_s": 3.2, "lifetime_ps": 9.7, "percent_of_heat": 4.2}, {"branch": 1, "at": "q = (0, 1/5, 1/3)", "equivalent_wavevectors": 6, "frequency_cm-1": 33, "speed_km_per_s": 3.0, "lifetime_ps": 10, "percent_of_heat": 3.9}, {"branch": 1, "at": "q = (1/5, 0, 0)", "equivalent_wavevectors": 6, "frequency_cm-1": 34, "speed_km_per_s": 3.4, "lifetime_ps": 6.1, "percent_of_heat": 3.7}, {"branch": 2, "at": "q = (1/5, 0, 1/3)", "equivalent_wavevectors": 6, "frequency_cm-1": 42, "speed_km_per_s": 3.5, "lifetime_ps": 5.5, "percent_of_heat": 3.0}, {"branch": 1, "at": "q = (1/5, 0, 1/3)", "equivalent_wavevectors": 6, "frequency_cm-1": 35, "speed_km_per_s": 3.1, "lifetime_ps": 6.3, "percent_of_heat": 2.5}], "heat_capacity_weighted_anharmonic_linewidth_percent_of_frequency": 2.5, "cubic_forces_at_classical_thermal_displacements_percent_of_harmonic": 14, "four_phonon_percent_of_heat_carrying_phonons_scattering": 17, "tunnelling_percent_of_conductivity": 33}, "ground_state": {"method": "r²SCAN+U", "program": "dft", "energy_above_hull_meV_per_atom": 17, "magnetic_order": "ferrimagnetic", "kind_of_order_is_decided_in_this_method": false}, "notes_on_the_results": {"notes": ["The isotopes' scattering is by Tamura's formula, with each atom's density of modes from our own sum over 9,803 wavevectors, in place of phono3py's widths.", "The four-phonon rates are our own sum of the golden rule. Beside the quartic constants, their amplitude has the cubic ones in second order, which cancel much of the quartic term where stiff bonds swing.", "Resonances, which the three-phonon rates already count, are subtracted from the four-phonon ones, and a rate that then falls below zero is set to zero.", "In r²SCAN+U the crystal has no gap, or one of under 0.1 eV. Heat that electrons carry, which is most of a good metal's, is left out, and so is their scattering of phonons. In our test, InAs, InSb and black phosphorus, whose calculated gaps are under 0.1 eV, came within 13% of their measured conductivities. Cu, TiC and θ-TaN came within 15% of the lattice's part in published calculations that have that scattering, but W was 4 times as high. Al was about 2 to 3.5 times as high as published even without it. TiN, HfN, TaC and NbC, which were checked for their high values, were 4 to 9 times as high as published lattice parts.", "The mean conductivity may not be converged, since in the relaxation-time approximation it changes by 13% between a coarser mesh of phonons and this one.", "The conductivity along c may not be converged, since the mesh of phonons has no more wavevectors along c than the coarser one that checks it.", "The values along a and b are rough, since in the relaxation-time approximation they change by 21% between a coarser mesh of phonons and this one.", "The conductivity would be 14% higher without four-phonon scattering, and unchanged in the relaxation-time approximation.", "Our own correction for the longest sound waves, which phono3py's mesh samples poorly, gives 12% of the conductivity.", "The grains' walls are taken to scatter every phonon. The conductivity in grains includes 0.51 W/(m K) of tunnelling, which was calculated again with the walls' scattering added to the modes' widths. The values by axis within one grain include tunnelling.", "Tunnelling isn't calculated again for the mean values without four-phonon scattering and with one isotope of each element, but is held at 0.51 W/(m K).", "By the fitted force constants, the lowest optical mode at Γ is 77 cm⁻¹, with 90% of its kinetic energy on O (25% on O8 and 19% on O1); and the lowest mode of the waves that double the cell, at q = (1/2, 0, 1/2), is 49 cm⁻¹, with 72% of its kinetic energy on O (20% on O1 and 11% on O5) and 11% on S. A mode can be low because its atoms are heavy, so these shares needn't show which atom is held most loosely.", "A separate calculation of its harmonic spectrum, by frozen waves, found no imaginary mode at its own wavevectors.", "The remaining notes are on the crystal's structure and ground state.", "The magnetic order is undecided, since the lowest states are too close to rank with confidence."]}, "run_times": {"this_property": ["Drawing of randomly displaced supercells: 8 s on 4 vCPUs (AMD EPYC).", "r²SCAN+U single point, 96 runs (spin-polarised): from 1.8 min (102 atoms, 12 k-points) to 32 min (170 atoms, 12 k-points) on 16 vCPUs (Intel Xeon), summing to 8.6 h.", "phono3py and our own script, phonon Boltzmann transport with three-phonon scattering and randomly sampled four-phonon processes, after a fit of force constants to given forces (34 atoms, 225 three-phonon q-points): 21 min on 16 vCPUs (AMD EPYC).", "Together these used 142 vCPU-hours."]}}